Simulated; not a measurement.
{"formula": "Sr3Ag2", "space_group": "P4/mbm", "property": "electric field gradients and quadrupole couplings", "method": {"name": "r²SCAN", "program": "dft", "known_error": "In our tests on 74 crystals, 83 quadrupole couplings of various elements lay typically 10% from the measured ones, and within 25% four times in five, though small ones can be far off."}, "notes": ["The gradients are for atoms at rest. Vzz is the tensor's principal value of largest size. A coupling is the size of eQVzz/h, for the isotope's tabulated quadrupole moment Q (Stone, IAEA, INDC(NDS)-0833, 2021). A site's number counts its element's sites in the structure's order."], "caution": "Some of these results are doubtful; see the notes after them.", "values": {"sites": {"Sr1": {"Vzz_1e21_V_per_m2": 1.57, "asymmetry": 0.0, "Vzz_axis": "along c", "isotope": "87Sr", "quadrupole_coupling_size_MHz": 11.6, "highest_NQR_line_MHz": 1.93}, "Sr2": {"Vzz_1e21_V_per_m2": 2.87, "asymmetry": 0.61, "Vzz_axis": "at right angles to c", "isotope": "87Sr", "quadrupole_coupling_size_MHz": 21.2, "highest_NQR_line_MHz": 3.42}, "Ag": {"Vzz_1e21_V_per_m2": -4.04, "asymmetry": 0.14}}}, "structure": {"cell": {"a": 8.586, "c": 4.708}, "sites": [["Sr", "2a", 0, 0, 0], ["Sr", "4h", 0.1659, 0.6659, 0.5], ["Ag", "4g", 0.3805, 0.8805, 0]], "relaxed_in": "r²SCAN", "starting_structure": "a calculated one from the Open Quantum Materials Database"}, "ground_state": {"method": "r²SCAN", "program": "dft", "energy_above_hull_meV_per_atom": 9, "magnetic_order": "none"}, "notes_on_the_results": {"notes": ["At Ag, a coarser mesh of k-points may change the gradient by up to a quarter, or by 0.04 × 10²¹ V/m² where it is small.", "The remaining notes are on the crystal's structure and ground state.", "The crystal lies 9 meV per atom above another structure of this formula, a measured one (COD 1509721) in space group R-3."]}, "run_times": {"this_property": ["r²SCAN single point with electric field gradients, 2 runs (10 atoms): 11 s (576 k-points) and 18 s (1,152 k-points) on 16 vCPUs (AMD EPYC)."]}}